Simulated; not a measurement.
{"formula": "Mg2GeSiN4", "space_group": "Pmn2_1", "property": "point defect", "of": {"defect": "Mn on Mg's site"}, "method": {"name": "HSE06 supercell at one k-point, with the atoms held where r²SCAN left them after a search in PBEsol, and corrected for its size", "program": "VASP 6.6.1, with our DFT code for the band gap and the permittivities, and pydefect 0.10.1 for the correction", "known_error": "Twelve levels of V to Ni in five semiconductors, none an oxide or halide, lay 0.2 eV too near the valence band on average and up to 0.75."}, "notes": ["Charges from +3 to −1 were calculated, in a supercell of 64 atoms whose images lie 9.8 Å apart. There, at one mean-value k-point, away from Γ, VASP relaxed 28 defect structures with PBEsol, and then, with r²SCAN, the best at each charge that the defect held. A relaxation stops, often at its first step in the second functional, once it is predicted to gain under 4 meV more in the first or 8 meV in the second, and that gain is counted. One that runs out of steps may have up to 50 meV left. The size correction (after Kumagai and Oba) uses a static permittivity of 7.2 to 9.1 by axis.", "VASP then ran HSE06 on five of the defect's structures and on the perfect cell, with the atoms held. Those are the states that were stable in r²SCAN or might become so, with any other spin that lay lowest in PBEsol but that neither of the two could hold, and the hybrid hasn't tested any other charge. The valence-band top is the perfect cell's highest level, moved by r²SCAN's step from its k-point to the true top, and the gap of 4.0 eV is HSE06's by our DFT code.", "Only the nearest neighbours are listed, so longer bonds may be left out.", "The remaining notes are on the crystal's structure and ground state.", "The gap in r²SCAN is typically 20 to 30% too narrow, by our tests."], "caution": "Some of these results are doubtful; see the notes after them.", "values": {"host_band_gap_eV": 3.97, "stable_charges": [2, 1, 0], "transition_levels": [{"charges": "+2/+1", "above_valence_band_eV": 0.1, "below_conduction_band_eV": 3.87}, {"charges": "+1/0", "above_valence_band_eV": 0.91, "below_conduction_band_eV": 3.06}]}, "structure": {"cell": {"a": 6.137, "b": 5.701, "c": 5.083}, "sites": [["Mg", "4b", 0.2497, 0.1688, 0], ["Ge", "2a", 0, 0.3494, 0.4904], ["Si", "2a", 0, 0.657, 0.99], ["N", "2a", 0, 0.377, 0.1261], ["N", "2a", 0, 0.6393, 0.6487], ["N", "4b", 0.2395, 0.8121, 0.0858]], "relaxed_in": "r²SCAN", "starting_structure": "a calculated one from the Alexandria database"}, "ground_state": {"method": "r²SCAN", "program": "our DFT code", "energy_above_hull_meV_per_atom": 55, "magnetic_order": "none"}, "notes_on_the_results": {"notes": ["As the Fermi level rises through the gap, the defect's charge goes from +2 to +1, then 0. (+2/+1) lies 0.10 eV above the valence-band top and 3.87 eV below the conduction-band bottom. (+1/0) lies 0.91 eV above the valence-band top and 3.06 eV below the conduction-band bottom. No negative state was found to be stable in the gap.", "Counting from the valence-band top, the study from r²SCAN's energies, in the same gap, has (+2/+1) at 0.64 eV; (+1/0) at 1.34 eV.", "At a charge of +2, with three unpaired electrons and 86% of the atoms' spin on one Mn, it has 4 N at 1.90 to 1.97 Å, where Mg had 4 N at 2.03 to 2.11 Å. At a charge of +1, with four unpaired electrons and 91% of the atoms' spin on one Mn, it has 4 N at 1.91 to 2.09 Å, where Mg had 4 N at 2.03 to 2.11 Å. At a charge of 0, with five unpaired electrons and 96% of the atoms' spin on one Mn, it has 4 N at 2.06 to 2.12 Å, where Mg had 4 N at 2.03 to 2.11 Å.", "Where Mn has a partly filled d or f shell, its levels are less sure, since its structures and spins come from semilocal functionals, and a hybrid too can misplace such a shell. That near the valence-band top, and at so high a charge, (+2/+1) may not lie in the gap at all, given the error of the correction for the cell's size.", "HSE06 often makes so wide a gap too narrow, by a few tenths of an eV or, in the widest, by over 2 eV, so levels may lie further from one edge or both than is given, and one just inside the true gap may be missed."]}, "run_times": {"this_property": ["Our DFT code, r²SCAN single point (16 atoms, 54 k-points): 10 s on 4 vCPUs (Intel Xeon 6975P-C).", "Our DFT code, HSE06 single point (16 atoms, 36 k-points): 36 s on 16 vCPUs (Intel Xeon).", "Our DFT code, r²SCAN single point with band energies (16 atoms, 108 k-points, bands at 4 k-points): 10 s on 4 vCPUs (AMD EPYC 9R45).", "Our DFT code, r²SCAN DFPT Γ-point phonons, permittivity and Born charges with their ground state (16 atoms, 54 k-points, further k-points of its own for the field's response): 78 s on 4 vCPUs (AMD EPYC 9R45).", "pydefect, finite-size charge corrections, 32 runs: 2 to 3 s each on 4 vCPUs (AMD EPYC), summing to 77 s.", "Its runs, timed or not, include those on the perfect crystal, and the semilocal search for the defect's structures."]}}